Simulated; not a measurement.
{"formula": "BiScSe3", "space_group": "R3m", "property": "Bader charges", "method": {"name": "r²SCAN+rVV10, with Bader's analysis of the density", "program": "our DFT code", "known_error": "In our tests on over 100 crystals, our DFT code's and VASP's mean charges of an element differed by 0.01 e in the median, and by about 0.3 e at most, in perchlorates, where our DFT code's match a calculation with all the electrons."}, "notes": ["Sites are numbered by element in the order of the structure's list, and are given only where an element's atoms differ by 0.05 e or more.", "A Bader charge is not an oxidation state: in a salt it's usually smaller, and in an alloy it also counts how the atoms share the space.", "Our own script averages the atoms' charges, and gives any maximum of the density on a bond between two like atoms of a non-metal or metalloid to those atoms.", "The values leave out spin–orbit coupling.", "The remaining notes are on the crystal's structure and ground state.", "Without spin–orbit coupling, the gap in r²SCAN+rVV10 of a compound of Pb, Bi or Po can be far wider than the real one, as it is in PbTe and Bi₂Te₃.", "With spin–orbit coupling a gap in r²SCAN+rVV10 is usually too narrow, so it needn't be nearer the real one than the gap without."], "values": {"mean_charges_e": {"Bi": 1.09, "Sc": 1.79, "Se": -0.96}, "charges_of_unlike_sites_e": {"Se1": -1.13, "Se2": -1.16, "Se3": -0.6}, "mean_basin_volumes_Å3": {"Sc": 11.1, "Bi": 23.6, "Se": 32.5}}, "structure": {"cell": {"a": 3.987, "c": 28.801}, "sites": [["Sc", "3a", 0, 0, 0], ["Bi", "3a", 0, 0, 0.2025], ["Se", "3a", 0, 0, 0.3784], ["Se", "3a", 0, 0, 0.6088], ["Se", "3a", 0, 0, 0.8137]], "relaxed_in": "r²SCAN+rVV10", "starting_structure": "a guess, made by putting other elements into a structure that a learned potential had relaxed, and scaling its cell"}, "ground_state": {"method": "r²SCAN+rVV10", "program": "our DFT code", "energy_above_hull_meV_per_atom": 42, "magnetic_order": "none"}, "run_times": {"this_property": ["Our DFT code, r²SCAN+rVV10 single point with Bader charges (5 atoms, 392 k-points): 13 s on 4 vCPUs (AMD EPYC)."]}}